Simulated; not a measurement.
{"formula": "Ti2Co3In", "space_group": "P4/mmm", "property": "orbital make-up of the electronic states", "method": {"name": "r²SCAN, with Löwdin's projections of the states", "program": "our DFT code", "known_error": "In our tests on 61 crystals, our DFT code and VASP agreed within 0.05 eV on a centre and 1 point on a share nine times in ten, but another choice of orbitals often changes a share by 10 to 60% of itself, and typically moves a centre by 0.1 eV, or by 0.3 for an early metal's d and 0.7 for a metal's p."}, "notes": ["Our DFT code projects the states on free atoms' orbitals, made orthogonal by Löwdin's method, and our own script averages over energy, so counts and shares are approximate.", "A shell's centre is the mean energy of the middle 80% of its filled states, over all its element's atoms, and its marks are the means around their 10% and 90% points. Its count includes its share of the bonds, so a formally empty shell has one too.", "Energies are from the Fermi level, and states are counted down to −12 eV, or −17 for Ti 3d, In 5s and In 5p. A shell may have gaps between its marks, so its centre is a mean and needn't be a level. Weight in a distant band can pull a mark far out, and the centre too.", "Densities of states are of both spins, and are converged to about 5%, except beside narrow peaks and in dips. Those at the Fermi level are averaged over about 0.1 eV, so beside a steep edge they take in its tail.", "The rest of the states lies in shells that aren't named, such as most elements' outer s, or in no orbital, as between the atoms. Most metals' empty p shells aren't projected on, so their neighbours' counts and shares take in part of that weight.", "These states are calculated without spin–orbit coupling, which would split In 5p.", "The remaining notes are on the crystal's structure and ground state.", "r²SCAN puts the magnetic metals Cr, Fe and Co too low in energy beside many of their compounds, so one that has been made can seem unstable, most of all where that element is among its competing phases.", "r²SCAN can give a metal moments that are too large, or that the real one lacks, and can choose the wrong order."], "caution": "The crystal's structure or ground state is in some doubt; see the notes after the results.", "structure": {"cell": {"a": 3.037, "c": 9.075}, "sites": [["Ti", "2g", 0, 0, 0.1637], ["Co", "1c", 0.5, 0.5, 0], ["Co", "2h", 0.5, 0.5, 0.3062], ["In", "1b", 0, 0, 0.5]], "relaxed_in": "r²SCAN", "starting_structure": "a calculated one from the Alexandria database"}, "values": {"filled_shells": {"Ti 3d": {"electrons_per_atom": 2.9, "centre_eV": -2.33, "lower_mark_eV": -4.1, "upper_mark_eV": -0.8}, "Co 3d": {"electrons_per_atom": 7.8, "centre_eV": -2.37, "lower_mark_eV": -3.8, "upper_mark_eV": -1.2}, "In 5s": {"electrons_per_atom": 1.1, "centre_eV": -6.59, "lower_mark_eV": -9.6, "upper_mark_eV": -2.7}, "In 5p": {"electrons_per_atom": 2.6, "centre_eV": -3.75, "lower_mark_eV": -7.7, "upper_mark_eV": -0.8}}, "states_at_the_fermi_level_per_eV_per_atom": 0.34, "mean_states_per_eV_per_atom_in_ranges_from_the_fermi_level": {"−1.5 to 0 eV": 0.8, "−0.3 to 0 eV": 0.32, "0 to 0.3 eV": 0.53, "0 to 1.5 eV": 0.93}, "shares_at_the_fermi_level_percent": {"Ti 3d": 42, "Co 3d": 34, "In 5p": 6, "In 5s": 1, "the rest": 17}, "states_at_the_fermi_level_per_eV_per_atom_of_its_element": {"Ti 3d": 0.43, "Co 3d": 0.23, "In 5s": 0.028, "In 5p": 0.13}}, "ground_state": {"method": "r²SCAN", "program": "our DFT code", "energy_above_hull_meV_per_atom": 35, "magnetic_order": "ferrimagnetic", "kind_of_order_is_decided_in_this_method": false}, "notes_on_the_results": {"notes": ["Within 1.5 eV of the Fermi level the density of states, per eV and atom and averaged over about 0.1 eV, is highest (2.02) at the lower end of that range. Within 1.5 eV of the Fermi level it is lowest (0.30) at −0.10 eV.", "The remaining notes are on the crystal's structure and ground state.", "Another structure of this formula, one built by analogy with a form of Ti₂Co₃Ga, in space group P-3m1, lies 23 meV per atom below the crystal.", "The magnetic order is undecided, since the lowest states are too close to rank with confidence."]}, "run_times": {"this_property": ["Our DFT code, r²SCAN single point with density of states (6 atoms, 576 k-points, 3,872-point k-mesh for the density of states, spin-polarised): 33 s on 16 vCPUs (AMD EPYC)."]}}